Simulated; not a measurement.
{"formula": "SmOF", "space_group": "R-3m", "property": "point defect", "of": {"defect": "Mn on Sm's site"}, "method": {"name": "r²SCAN supercell at one k-point, searched from several starting structures in PBEsol, corrected for its size, and set against HSE06's band edges", "program": "VASP 6.6.1, with our DFT code for the band edges and the permittivity, and pydefect 0.10.1 for the correction", "known_error": "Twenty-nine levels of Ti to Cu, nearly all in tetrahedral semiconductors, were 0.2 eV from measured ones on average, but both in gaps of over 3.5 eV were 0.8 too high; formation energies were 0.5 eV off for Schottky and Frenkel pairs, nearly all in halides, and a like calculation of neutral oxygen vacancies was 0.8 eV off."}, "notes": ["Charges from +4 to −2 were calculated, in a supercell of 66 atoms whose images lie 10.3 Å apart. There, at one mean-value k-point, away from Γ, VASP relaxed 42 defect structures with PBEsol, and then, with r²SCAN, the best at each charge that the defect held. A relaxation stops, often at its first step in the second functional, once it is predicted to gain under 4 meV more in the first or 8 meV in the second, and that gain is counted. One that runs out of steps may have up to 50 meV left. The size correction (after Kumagai and Oba) uses a static permittivity of 11.7 to 12.7 by axis.", "Only the nearest neighbours are listed, so longer bonds may be left out.", "The remaining notes are on the crystal's structure and ground state.", "Sm is calculated as trivalent, with its 4f electrons held in the core, so their moment and levels are left out. Its PAW file is pslibrary's, regenerated with an added f projector that was set by agreement with VASP.", "Sm's empty 4f level may really lie below the conduction band, and narrow the gap.", "The gap in r²SCAN is usually too narrow, unless a real 4f level lies inside it."], "caution": "Some of these results are doubtful; see the notes after them.", "values": {"stable_charges": null, "transition_levels": null, "formation_energy_with_fermi_level_at_valence_band_top_eV": null, "formation_energy_with_fermi_level_in_mid_gap_eV": null}, "structure": {"cell": {"a": 3.898, "c": 19.401}, "sites": [["Sm", "6c", 0, 0, 0.2419], ["O", "6c", 0, 0, 0.1215], ["F", "6c", 0, 0, 0.3697]], "relaxed_in": "r²SCAN", "starting_structure": "a calculated one from the Materials Project"}, "ground_state": {"method": "r²SCAN", "program": "our DFT code", "energy_above_hull_meV_per_atom": 0, "magnetic_order_without_4f_moments": "none"}, "notes_on_the_results": {"notes": ["The band edges are HSE06's, by our DFT code, 6.2 eV apart. Aligned by the mean electrostatic potential, HSE06's valence-band top lies 0.71 eV below r²SCAN's, and its conduction-band bottom 0.40 eV above r²SCAN's, whose gap is 5.13 eV with the supercell's settings. The 4f electrons of Sm are held in the core, so any band edge, level or trapping that they would bring is left out. Unless it is said below, a deep level stays put while those edges move, so its depth changes by that edge's shift.", "The defect's levels aren't settled, since at a charge of +4 a run didn't finish or didn't settle.", "The study goes on without counting those runs of the defect, so none of the numbers below is settled. As the Fermi level rises through the gap, the defect's charge goes from +2 to +1, then 0, then −1, then −2. (+2/+1) lies 1.72 eV above the valence-band top and 4.52 eV below the conduction-band bottom. (+1/0) lies 2.04 eV above the valence-band top and 4.20 eV below the conduction-band bottom. (0/−1) lies 2.63 eV above the valence-band top and 3.61 eV below the conduction-band bottom. (−1/−2) lies 5.92 eV above the valence-band top and 0.32 eV below the conduction-band bottom.", "At a charge of +2, with two unpaired electrons and 92% of the atoms' spin on one Mn, it has 4 O at 1.69 to 1.76 Å, where Sm had 4 O at 2.33 Å and 4 F at 2.49 Å (of which 4 F are now 3.17 to 3.34 Å away), and lies 0.7 Å off the site. At a charge of +1, with three unpaired electrons and 93% of the atoms' spin on one Mn, it has 4 O at 1.78 to 1.85 Å, where Sm had 4 O at 2.33 Å and 4 F at 2.49 Å (of which 4 F are now 3.01 to 3.26 Å away), and lies 0.7 Å off the site. At a charge of 0, with four unpaired electrons and 94% of the atoms' spin on one Mn, it has 4 O at 1.81 to 2.03 Å, where Sm had 4 O at 2.33 Å and 4 F at 2.49 Å (of which 4 F are now 2.99 to 3.13 Å away), and lies 0.6 Å off the site. At a charge of −1, with five unpaired electrons and 96% of the atoms' spin on one Mn, it has 4 O at 2.14 Å, where Sm had 4 O at 2.33 Å and 4 F at 2.49 Å (of which 4 F are now 2.83 to 2.89 Å away), and lies 0.3 Å off the site. At a charge of −2, with four unpaired electrons and 93% of the atoms' spin on one Mn, it has 3 O at 1.99 to 2.12 Å and 1 F at 2.44 Å, where Sm had 4 O at 2.33 Å and 4 F at 2.49 Å (of which 1 O is now 3.12 Å away and 3 F are now 3.19 to 3.33 Å away), and lies 0.9 Å off the site.", "Formation energy, not settled: 1.26 eV with the Fermi level in mid-gap (−2.01 eV at the valence-band top and −2.18 eV at the conduction-band bottom), under the conditions of growth that favour the defect most, with chemical potentials, counted from the elements at 0 K, of −1.27 eV for Mn and −5.69 eV for Sm, in equilibrium with solid SmF₃ from the Materials Project, solid Mn₃O₄ and solid SmMn₂O₅ from the Materials Project. Where the energy is below zero, the defect would form until it had moved the Fermi level. The competing phases have Sm only as trivalent, so a real phase with another valence could raise the defect's least cost.", "At a charge of 0 the defect can capture an electron from the conduction-band bottom, which frees 3.61 eV. Its luminescence isn't settled, since its levels aren't, so these numbers are only for information. The atoms then move, by 2.9 amu^½ Å in mass-weighted distance, and give 1.62 eV to phonons, so the emission peaks at 1.99 eV. Of that relaxation, 0.43 eV is the correction for the cell's size, mostly for the ions' polarisation beyond it. The motion and its forces are only those within the cell. By the forces that set off that motion, the phonons' mean energy is 70 meV, and so the Huang–Rhys factor is 23. That makes the band 0.79 eV wide at half its height in the cold, and 0.85 eV at 300 K. The two states' parabolas cross 0.61 eV up, which is the classical barrier to capture without light. Any error in HSE06's gap passes into these energies.", "At a charge of +4 at least one starting structure didn't settle, or rearranged the whole cell, and is left out. Where Mn has a partly filled d or f shell, its levels are less sure, since r²SCAN misplaces such a shell. At a charge of +4 a state with two unpaired electrons lay lowest in PBEsol, but had some of its charge in a band. So the one that was kept, with no unpaired electrons, may be an excited state, and that charge more stable than it seems."]}, "run_times": {"this_property": ["Our DFT code, r²SCAN single point (6 atoms, 108 k-points): 3 s on 4 vCPUs (Intel Xeon 6975P-C).", "Our DFT code, HSE06 single point with band energies (6 atoms, 64 k-points, bands at 2 k-points): 18 s on 16 vCPUs (Intel Xeon).", "Our DFT code, r²SCAN single point with band energies (6 atoms, 256 k-points, bands at 4 k-points): 9 s on 4 vCPUs (Intel Xeon Platinum 8259CL).", "Our DFT code, r²SCAN DFPT Γ-point phonons, permittivity and Born charges with their ground state (6 atoms, 108 k-points): 70 s on 4 vCPUs (AMD EPYC).", "pydefect, finite-size charge corrections, 43 runs: 1 to 3 s each on 4 vCPUs, summing to 1.7 min.", "Its runs, timed or not, include those on the perfect crystal, and any on an element, but not those behind its hull of competing phases."]}}